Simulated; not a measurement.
{"material": "rock-salt MgO with 2 Ga for Mg and 1 Mg vacancy in 16 formula units, in the lowest arrangement found, stress-free", "wanted": "its permittivity, soft modes and gap, as a capacitor's dielectric", "series": ["rock-salt MgO with 2 M for Mg and 1 Mg vacancy in 16 formula units, in the lowest arrangement found, stress-free: M changes", "rock-salt MgO with n times 2 Ga for Mg and 1 Mg vacancy, in the lowest arrangement found, stress-free: the share changes", "rock-salt MgO with 2 Ga for Mg in 16 formula units, made neutral, in the lowest arrangement found, stress-free: what makes it neutral changes"], "method": "Plane-wave PAW DFT in VASP 6.6.1 (a patched build, r10), at 0 K and without spin, in a neutral periodic cell, Mg₁₃Ga₂O₁₆. It has a cutoff of 600 eV, mostly the GW potentials, a correction for Pulay stress, and 16 k-points, moved a quarter of a step off Γ. The learned potential PET-MAD relaxed all 7 distinct arrangements of the added and missing atoms. It then searched for distortions from 188 shaken starts, and PBEsol relaxed its lowest minimum. The arrangements had two searches, of which the second and longer favoured symmetric ones, and replaced the first only if PBEsol put it 3 meV per formula unit lower. Each functional relaxed the atoms and the lattice itself, and went on downhill wherever a vibration at Γ was unstable, alone or with a strain, whose stiffness was taken from the learned potential. So only distortions with this cell's period were tried. Force constants are by central differences: along all 90 directions in PBEsol, and along the soft and polar ones (6 in r²SCAN+rVV10 and 6 in the LDA) in the others, with PBEsol's between the rest. Optical permittivities and Born charges are by perturbation theory, which VASP doesn't have for meta-GGAs. So each permittivity that is labelled r²SCAN+rVV10 has that functional's structure and forces, but PBEsol's optical part and Born charges on that structure. For fields of 1 MV/cm, the atoms are relaxed at fixed strain under the field's forces on their zero-field Born charges, with the symmetry that the field leaves. Gaps are on a finer mesh through Γ. A hybrid's is for the r²SCAN+rVV10 structure, as PBEsol's gap there plus the hybrid's change from it on a coarse mesh. The dielectric-dependent hybrid is PBE0 with its share of exact exchange set to 1 over PBEsol's mean optical permittivity there. In r²SCAN+rVV10 the force on an atom of Ga has a numerical ripple as it crosses the real-space grid. That was measured by sliding the whole crystal rigidly, at one k-point, and taken off the force constants, though some of it remains in the structure and in the values in a field. ", "definitions": "Permittivities are relative and at fixed strain, for one domain with classical ions at 0 K, and have no part from moving walls, hopping defects or carriers. a, b and c are the conventional axes of the ideal rock-salt structure, as this cell deforms them. Where it shears them, values along a, b and c are along the three perpendicular directions that lie nearest to them. A mean is a third of the trace. A numerical range is for every force constant being 0.1 eV/Å² stiffer or softer, and a permittivity is given as over a value where a direction that carries a dipole is too flat to resolve. The permittivity between two fields is the change in electric displacement over the change in field, each applied to the relaxed cell. An axis's soft mode is the lowest transverse vibration that gives at least a tenth of the ions' permittivity along it, or else the one that gives most. Where several give about a tenth, a slight change in the forces can change which that is. A negative frequency is an imaginary one. A polar distortion is one that allows a polarisation which the ions on their ideal sites wouldn't, and may be only a dopant's off-centring. Shifts are from the nearest ideal sites, less the anions' mean shift. Their polarisation has no part from the electrons, and includes that of the atoms that move around a dopant or vacancy, which isn't ferroelectricity. Space groups hold within 0.012 Å, and coordinations are Hoppe's effective ones. A cell's framework is the bonds of the cations on Mg's sites, up to 1.3 times each one's mean length. The cell counts as its phase while it keeps most of the ideal framework's bonds, gains few others, and keeps roughly its shape, so it may be tilted, distorted, or rebuilt around a dopant.", "known_errors": ["Against measurements, where the first method is judged by marks that were set beforehand. In these checks alone, a cell with any polar distortion counts as having a 1/ε of 0, since none of the measured crystals is ferroelectric.", "1/ε of rock-salt oxides at room temperature, in r²SCAN+rVV10, PBEsol and the LDA: 4 values are off by a mean 20%, 32% and 29%, or with signs −18%, −32% and −27% (mark 20%). That passes.", "1/ε between undoped oxides or their axes, in r²SCAN+rVV10, PBEsol and the LDA: 20 changes are off by 23%, 24% and 26% of their mean size (mark 50%); the sign is right in 20, 20 and 20 of 20 (mark 80%). That passes. Scored again afterwards, with each polar cell's own permittivity: 20 changes are off by 24%, 26% and 26% of their mean size; the sign is right in 20, 19 and 20 of 20.", "1/ε with doping or alloying, in rutile, perovskites and MgO, where Al in rutile has only a sign, in r²SCAN+rVV10, PBEsol and the LDA: 7 changes are off by 132%, 122% and 136% of their mean size (mark 50%); the sign is right in 8, 5 and 7 of 10 (mark 80%). That misses. Scored again afterwards, with each polar cell's own permittivity: 7 changes are off by 62%, 72% and 63% of their mean size; the sign is right in 8, 6 and 7 of 10.", "The permittivity in a field has no check against measurements for such oxides.", "Undoped oxides' soft modes at room temperature, in r²SCAN+rVV10, PBEsol and the LDA: 11 values are off by a mean 17%, 27% and 15%, or with signs −14%, −27% and −9% (mark 15%). That misses.", "Undoped oxides' lattice constants at room temperature, in r²SCAN+rVV10, PBEsol and the LDA: 12 values are off by a mean 0.2%, 0.3% and 1.2%, or with signs −0.2%, −0.3% and −1.2% (mark 0.5%). That passes.", "Undoped oxides' optical permittivity, which for the first method is PBEsol's on its structure, in r²SCAN+rVV10, PBEsol and the LDA: 7 values are off by a mean 15%, 16% and 15%, or with signs 15%, 16% and 15% (mark 10%). That misses.", "Undoped oxides' gaps, mostly optical ones, in HSE06, the dielectric-dependent hybrid, r²SCAN+rVV10, PBEsol and the LDA: 18 values are off by a mean 8%, 6%, 29%, 42% and 40%, or with signs −2.6%, 3.0%, −29%, −42% and −40% (mark 10%); 11 changes are off by 38%, 20%, 38%, 48% and 43% of their mean size (mark 50%); the sign is right in 10, 11, 10, 9 and 10 of 11 (mark 80%). That passes.", "Measured films of about Mg₁₃Be₃O₁₆ have a permittivity of 18 (Lee and others), nearly twice MgO's, which this method misses: r²SCAN+rVV10 gives about 9.6, against MgO's 9.5.", "A finer k-mesh moved a soft mode's force constant by up to 0.1 eV/Å² in rutile, anatase and SrTiO₃, which is about 3% of a permittivity of 100, and 30% of one of 1,000. Equivalent axes can differ by as much. Four cases were repeated whole on finer meshes, which moved their gaps by under 1%.", "In the first 63 repeats in Quantum ESPRESSO, with other potentials, PBEsol's 1/ε differed by a median 3%. Soft crystals differed more: KTaO₃'s permittivity was about 330 here and 2,500 there, and BaO's 109 and 75.", "A doped cell is one arrangement, and not an average over them. So the arrangement, and the cell's shape, can decide the sign of a change, and of a trend with the share.", "The learned potential slightly favours polar forms. Of the first 135 cells that were searched again from another seed, two ended lower, by 1 and 4 meV per formula unit. "], "static_permittivity_along_a_b_c": {"r²SCAN+rVV10": [9.94, 9.94, 13.8], "PBEsol": [10.6, 10.6, 15.7], "LDA": [9.95, 9.95, 13.9]}, "mean_static_permittivity": {"r²SCAN+rVV10": 11.2, "PBEsol": 12.3, "LDA": 11.3}, "optical_permittivity_along_a_b_c": {"PBEsol on the r²SCAN+rVV10 structure": [3.29, 3.29, 3.35], "PBEsol": [3.31, 3.31, 3.37], "LDA": [3.25, 3.25, 3.3]}, "along c (the most polarisable axis in PBEsol)": {"static_permittivity's_numerical_range": {"r²SCAN+rVV10": [13.6, 13.9], "PBEsol": [15.5, 15.9], "LDA": [13.7, 14.0]}, "permittivity_between_fields_of_±1_MV_per_cm": {"r²SCAN+rVV10": 13.7, "PBEsol": 15.7, "LDA": 13.9}, "polarisation_gained_in_each_field_uC_per_cm2": {"r²SCAN+rVV10": [1.13, 1.13], "PBEsol": [1.3, 1.3], "LDA": [1.14, 1.14]}, "energy_stored_in_each_field_J_per_cm3": {"r²SCAN+rVV10": [0.56, 0.56], "PBEsol": [0.65, 0.65], "LDA": [0.57, 0.57]}}, "soft_mode_along_a_b_c_per_cm": {"r²SCAN+rVV10": [370, 370, 164], "PBEsol": [351, 351, 150], "LDA": [366, 366, 163]}, "its_share_of_the_ions'_permittivity": {"r²SCAN+rVV10": [0.17, 0.17, 0.33], "PBEsol": [0.16, 0.16, 0.37], "LDA": [0.14, 0.14, 0.33]}, "the_cell's_lowest_and_highest_optical_vibration_per_cm": {"PBEsol": [150, 601]}, "gap_eV": {"r²SCAN+rVV10": 4.9, "PBEsol": 3.98, "LDA": 4.3, "HSE06": 5.97, "dielectric-dependent hybrid": 7.25}, "dielectric-dependent_hybrid's_share_of_exact_exchange": 0.302, "space_group": {"r²SCAN+rVV10": "I4/mmm", "PBEsol": "I4/mmm", "LDA": "I4/mmm"}, "a_b_c_A": {"r²SCAN+rVV10": [4.18, 4.18, 4.192], "PBEsol": [4.202, 4.202, 4.218], "LDA": [4.155, 4.155, 4.168]}, "angles_deg": {"r²SCAN+rVV10": [90.0, 90.0, 90.0], "PBEsol": [90.0, 90.0, 90.0], "LDA": [90.0, 90.0, 90.0]}, "volume_per_formula_unit_A3": {"r²SCAN+rVV10": 18.31, "PBEsol": 18.62, "LDA": 17.99}, "mean_polar_shift_of_Mg_along_a_b_c_A": {"r²SCAN+rVV10": [0.0, 0.0, 0.0], "PBEsol": [0.0, 0.0, 0.0], "LDA": [0.0, 0.0, 0.0]}, "what_explains_them_in_r²SCAN+rVV10": {"by_element": {"Mg": {"mean_bond_A": 2.091, "shortest_bond_A": 1.975, "coordination": 5.9, "largest_shift_A": 0.07, "mean_PBEsol_born_charge_along_a_b_c_e": [1.99, 1.99, 1.95]}, "Ga": {"mean_bond_A": 1.995, "shortest_bond_A": 1.908, "coordination": 5.7, "largest_shift_A": 0.0, "mean_PBEsol_born_charge_along_a_b_c_e": [2.83, 2.83, 3.43]}, "O": {"largest_shift_A": 0.18, "mean_PBEsol_born_charge_along_a_b_c_e": [-1.97, -1.97, -2.01]}}, "framework's_bonds": {"ideal": 90, "lost": 0, "new": 0}, "valence_edge": {"over_the_mean_potential_at_the_oxygen_cores_eV": 121.44, "elements'_shares": {"O": 0.95}}, "conduction_edge": {"over_the_mean_potential_at_the_oxygen_cores_eV": 126.35}}, "changes": {"from": "rock-salt MgO, stress-free", "1000 over the mean static permittivity": {"r²SCAN+rVV10": -16.5, "PBEsol": -17.8, "LDA": -17.4, "methods_agree_on_the_sign": "yes"}, "the permittivity between fields of ±1 MV/cm along the most polarisable axis": {"r²SCAN+rVV10": 4.23, "PBEsol": 5.6, "LDA": 4.5, "methods_agree_on_the_sign": "yes"}, "the gap, in eV": {"r²SCAN+rVV10": -0.85, "PBEsol": -0.67, "LDA": -0.74, "HSE06": -0.69, "dielectric-dependent hybrid": -0.86, "methods_agree_on_the_sign": "yes"}}, "r²SCAN+rVV10_structure": {"cell_A": [[4.18, 4.18, 4.192], [4.18, 4.18, -4.192], [-4.18, 4.18, -4.192]], "fractional_positions": {"Mg": "0.2538 0.0038 0.7500; 0.9889 0.0041 0.9930; 0.2541 0.2529 0.9930; 0.0000 0.7500 0.7500; 0.0111 0.4959 0.5070; 0.2538 0.4962 0.2576; 0.2541 0.7389 0.5070; 0.5029 0.0041 0.5070; 0.7462 0.0038 0.2424; 0.7459 0.2471 0.5070; 0.7462 0.4962 0.7500; 0.4971 0.4959 0.9930; 0.7459 0.7611 0.9930", "Ga": "0.0000 0.2500 0.2500; 0.5000 0.7500 0.2500", "O": "0.0000 0.0057 0.4943; 0.0000 0.2500 0.7500; 0.0000 0.4943 0.0057; 0.5000 0.9782 0.0218; 0.2500 0.0000 0.2500; 0.5000 0.5218 0.4782; 0.0000 0.7500 0.2500; 0.2356 0.5144 0.7500; 0.2282 0.2500 0.4782; 0.5000 0.2500 0.2500; 0.7644 0.9856 0.7500; 0.5000 0.7500 0.7500; 0.2557 0.7500 0.0057; 0.7500 0.5000 0.2500; 0.7718 0.2500 0.0218; 0.7443 0.7500 0.4943"}}, "run_times": ["a search with the learned potential PET-MAD (31 atoms): 100 s on 16 vCPUs (AMD EPYC).", "a search with the learned potential PET-MAD (31 atoms): 98 s on 32 vCPUs (AMD EPYC).", "PBEsol relaxation in VASP, 2 runs (31 atoms): 94 to 148 s each on 32 vCPUs (AMD EPYC, Intel Xeon).", "PBEsol forces on displaced atoms in VASP, 2 runs (31 atoms): 292 to 562 s each on 32 vCPUs (AMD EPYC, Intel Xeon).", "r²SCAN+rVV10 relaxation in VASP (31 atoms): 824 s on 32 vCPUs (Intel Xeon).", "PBEsol permittivity and Born charges by perturbation theory in VASP, 2 runs (31 atoms): 428 to 510 s each on 32 vCPUs (AMD EPYC).", "r²SCAN+rVV10 forces on displaced atoms in VASP, 2 runs (31 atoms): 359 to 451 s each on 32 vCPUs (AMD EPYC, Intel Xeon).", "r²SCAN+rVV10 forces on a crystal that slides across the grid in VASP (31 atoms): 542 s on 16 vCPUs (AMD EPYC).", "r²SCAN+rVV10 relaxation under constant forces in VASP (31 atoms): 671 s on 32 vCPUs (AMD EPYC).", "r²SCAN+rVV10 levels on a fine mesh in VASP (31 atoms): 191 s on 32 vCPUs (Intel Xeon).", "PBEsol relaxation under constant forces in VASP (31 atoms): 77 s on 32 vCPUs (Intel Xeon).", "PBEsol levels on a fine mesh in VASP, 2 runs (31 atoms): 97 to 118 s each on 32 vCPUs (AMD EPYC, Intel Xeon).", "LDA relaxation in VASP (31 atoms): 131 s on 32 vCPUs (AMD EPYC).", "LDA forces on displaced atoms in VASP (31 atoms): 179 s on 32 vCPUs (Intel Xeon).", "LDA permittivity and Born charges by perturbation theory in VASP (31 atoms): 437 s on 32 vCPUs (AMD EPYC).", "LDA relaxation under constant forces in VASP (31 atoms): 77 s on 32 vCPUs (AMD EPYC).", "LDA levels on a fine mesh in VASP (31 atoms): 95 s on 32 vCPUs (AMD EPYC).", "HSE06 single point in VASP (31 atoms): 816 s on 32 vCPUs (AMD EPYC).", "dielectric-dependent hybrid single point in VASP (31 atoms): 735 s on 32 vCPUs (AMD EPYC)."]}